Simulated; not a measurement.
{"formula": "Bi2Ge2Te5", "space_group": "R3m", "property": "Raman spectrum", "method": {"name": "harmonic modes at Γ, from force constants by displacements in r²SCAN+rVV10, and Born charges and Raman tensors by perturbation theory in r²SCAN, with Placzek's formula for a powder's areas at 532 nm and 300 K, off resonance", "program": "The DFT code, with our own scripts for the modes, their symmetries and their areas", "known_error": "In our tests on 40 insulators, half of 110 measured Raman lines were met within 1.4%, and nine in ten within 7%."}, "notes": ["Strongest means of largest area. Widths aren't calculated, and a narrow line may stand taller.", "Only a few kinds of bond are examined in naming a mode's motion, so it may also stretch others.", "Polar modes are given at their transverse frequencies, with only the Raman area that is scattered within about 15 cm⁻¹ of those. Their longitudinal and oblique waves scatter at other frequencies, and are left out of the lines, the total and the shares.", "The vibrations are calculated without spin–orbit coupling, which can shift them with such heavy atoms.", "Stability away from Γ wasn't calculated.", "The remaining notes are on the crystal's structure and ground state.", "Without spin–orbit coupling, the gap in r²SCAN+rVV10 of a compound of Pb, Bi or Po can be far wider than the real one, as it is in PbTe and Bi₂Te₃.", "With spin–orbit coupling a gap in r²SCAN+rVV10 is usually too narrow, so it needn't be nearer the real one than the gap without."], "caution": "Some of these results are doubtful; see the notes after them.", "values": {"lines_allowed_by_symmetry": 16, "strongest_line_cm-1": null, "strongest_line_percent_of_area": null, "strongest_line_efficiency_1e-9_per_cm_per_sr": null, "total_efficiency_1e-9_per_cm_per_sr": null, "lines": [{"frequency_cm-1": 25, "symmetry": "E", "area_percent_of_strongest": null, "kinetic_energy_and_motion": "Te 52%, Ge 25%, Bi 22%"}, {"frequency_cm-1": 37, "symmetry": "E", "area_percent_of_strongest": null, "kinetic_energy_and_motion": "Bi 59%, Te 35%"}, {"frequency_cm-1": 38, "symmetry": "A1", "area_percent_of_strongest": null, "kinetic_energy_and_motion": "Te 59%, Ge 23%, Bi 19%"}, {"frequency_cm-1": 50, "symmetry": "E", "area_percent_of_strongest": null, "kinetic_energy_and_motion": "Te 54%, Ge 35%"}, {"frequency_cm-1": 55, "symmetry": "A1", "area_percent_of_strongest": null, "kinetic_energy_and_motion": "Te 56%, Bi 32%"}, {"frequency_cm-1": 70, "symmetry": "A1", "area_percent_of_strongest": null, "kinetic_energy_and_motion": "Te 62%, Bi 20%, Ge 18%; stretches Ge–Te"}, {"frequency_cm-1": 78, "symmetry": "E", "area_percent_of_strongest": null, "kinetic_energy_and_motion": "Te 64%, Bi 35%"}, {"frequency_cm-1": 99, "symmetry": "E", "area_percent_of_strongest": null, "kinetic_energy_and_motion": "Te 85%"}, {"frequency_cm-1": 106, "symmetry": "E", "area_percent_of_strongest": null, "kinetic_energy_and_motion": "Te 74%, Bi 25%"}, {"frequency_cm-1": 116, "symmetry": "A1", "area_percent_of_strongest": null, "kinetic_energy_and_motion": "Te 98%"}, {"frequency_cm-1": 128, "symmetry": "E", "area_percent_of_strongest": null, "kinetic_energy_and_motion": "Ge 58%, Te 40%; stretches Ge–Te"}, {"frequency_cm-1": 142, "symmetry": "A1", "area_percent_of_strongest": null, "kinetic_energy_and_motion": "Te 51%, Bi 46%"}, {"frequency_cm-1": 145, "symmetry": "E", "area_percent_of_strongest": null, "kinetic_energy_and_motion": "Ge 58%, Te 41%; stretches Ge–Te"}, {"frequency_cm-1": 154, "symmetry": "A1", "area_percent_of_strongest": null, "kinetic_energy_and_motion": "Te 56%, Bi 44%"}, {"frequency_cm-1": 175, "symmetry": "A1", "area_percent_of_strongest": null, "kinetic_energy_and_motion": "Ge 63%, Te 35%; stretches Ge–Te"}, {"frequency_cm-1": 182, "symmetry": "A1", "area_percent_of_strongest": null, "kinetic_energy_and_motion": "Ge 70%, Te 30%; stretches Ge–Te"}], "optical_modes_by_where_symmetry_allows_them": {"Raman and infrared": "8A1 + 8E"}, "mean_electronic_permittivity": 30.77}, "structure": {"cell": {"a": 4.264, "c": 54.364}, "sites": [["Bi", "3a", 0, 0, 0], ["Bi", "3a", 0, 0, 0.4108], ["Ge", "3a", 0, 0, 0.1944], ["Ge", "3a", 0, 0, 0.5936], ["Te", "3a", 0, 0, 0.1099], ["Te", "3a", 0, 0, 0.2999], ["Te", "3a", 0, 0, 0.5025], ["Te", "3a", 0, 0, 0.7045], ["Te", "3a", 0, 0, 0.9013]], "relaxed_in": "r²SCAN+rVV10", "starting_structure": "a calculated one from the Alexandria database"}, "ground_state": {"method": "r²SCAN+rVV10", "program": "dft", "energy_above_hull_meV_per_atom": 48, "magnetic_order": "none"}, "notes_on_the_results": {"notes": ["In r²SCAN+rVV10 the least direct gap is only 0.43 eV, under our limit of 0.7 eV, below which a response of third order depends strongly on the gap, and may not be converged. So the lines' areas are unsettled, and nothing that rests on them counts as a value.", "Its lines under 50 cm⁻¹ aren't counted among the strongest, in the shares or in the efficiencies. They lie close to the laser's own line, and their areas go nearly as the inverse square of an unsure frequency. As calculated, and in percent of the strongest line above 50 cm⁻¹, those areas are 84 at 25, 11 at 37 and 20 at 38 cm⁻¹.", "By the unsettled areas, the line of largest area above 50 cm⁻¹, at 99 cm⁻¹ and of symmetry E, has an efficiency of 1513782 × 10⁻⁹ per cm and steradian, and 32% of the area of all the transverse lines above 50 cm⁻¹. Together, they have 4682445 × 10⁻⁹ per cm and steradian.", "For the three strongest lines above 50 cm⁻¹ by the unsettled areas, the sites with at least 15% of the kinetic energy are: Te2 (61%) and Te4 (22%) in the E line at 99 cm⁻¹; Te1 (61%) and Bi2 (20%) in the E line at 106 cm⁻¹; Ge1 (33%), Ge2 (25%), Te3 (21%) and Te5 (16%) in the E line at 128 cm⁻¹. An element's sites are numbered in the structure's order.", "With a least direct gap of only 0.43 eV in r²SCAN+rVV10, the Raman strengths are rough, and in our test a gap of 1.2 eV gave ZnO the wrong strongest line. They grow fast as a gap narrows, so any error in the gap shows in them, and a laser of 2.33 eV that is near the real gap, or above it, gives other strengths, by resonance.", "Spin–orbit coupling, which this spectrum leaves out, closes the crystal's calculated gap, and if it closes the real one these values don't hold.", "The remaining notes are on the crystal's structure and ground state.", "Another structure of this formula, one from the Materials Project in space group P-3m1, lies 12 meV per atom below the crystal.", "Spin–orbit coupling takes the ground state's density of states at the Fermi level from 0.00 to 0.04 per eV per atom."]}, "run_times": {"this_property": ["r²SCAN+rVV10 finite-difference Γ-point phonons with their ground state (9 atoms, 169 k-points): 1.8 min on 16 vCPUs (AMD EPYC).", "r²SCAN DFPT permittivity and Born charges with their ground state (9 atoms, 169 k-points, 1,728-point k-mesh for the density and further k-points of its own for the field's response): 10 min on 16 vCPUs (AMD EPYC).", "r²SCAN DFPT Raman tensors and χ⁽²⁾ with their ground state (9 atoms, 49 k-points, 2,646-point k-mesh for the density and further k-points of its own for the field's response): 64 min on 16 vCPUs (AMD EPYC).", "Together these used 20 vCPU-hours."]}}